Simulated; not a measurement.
{"material": "amorphous Si₅₂Al₂₀Na₁₆B₁₂ oxide", "nominal_atomic_percent": {"Al": 7.69, "B": 4.62, "Na": 6.15, "O": 61.54, "Si": 20.0}, "how_its_cells_were_made": "The learned potential PET-MAD-S 1.6 cooled 6 melts of about 100 atoms (starting temperature 4000 to 4500 K) at 110 to 120 K/ps, with its pressure corrected to DFT's, to 45% of their starting temperature, and then to 300 K in a few ps. VASP, in r²SCAN+rVV10 without spin, then relaxed each glass's atoms and volume at 0 K. Springs kept the hot anions from pairing. So fast a quench leaves more disorder than a real glass has, and the composition may really crystallise or unmix.", "cell": "Number 2 of 6. One cell's values scatter about the glass's.", "atoms_in_the_cell": {"Al": 7, "B": 5, "Na": 6, "O": 61, "Si": 20}, "structure": {"method": "A learned potential's quench, last relaxed in r²SCAN+rVV10 by our DFT code.", "cubic_cell_side_angstrom": 11.306, "positions_angstrom": {"Al": [[2.57, 9.27, 7.02], [1.28, 10.22, 9.16], [4.82, 10.57, 5.11], [6.14, 9.72, 7.65], [5.92, 4.98, 1.81], [7.41, 8.69, 5.09], [3.56, 0.69, 11.21]], "B": [[0.97, 4.33, 11.03], [10.69, 0.96, 2.21], [2.99, 7.55, 2.12], [10.17, 4.62, 4.82], [0.93, 8.7, 2.58]], "Na": [[5.52, 9.88, 1.16], [1.54, 2.42, 8.77], [1.47, 0.75, 5.29], [7.44, 2.96, 4.3], [2.89, 5.71, 4.35], [1.52, 6.42, 9.31]], "O": [[10.88, 10.5, 5.38], [10.14, 1.33, 1.02], [2.86, 2.65, 2.62], [2.75, 7.53, 7.27], [2.09, 1.3, 0.52], [1.85, 7.7, 2.91], [5.81, 3.64, 0.67], [1.81, 4.25, 10.03], [9.6, 5.66, 4.19], [9.56, 9.91, 10.28], [8.73, 9.48, 4.31], [3.22, 10.18, 5.73], [11.14, 5.2, 10.89], [0.84, 9.64, 7.49], [5.57, 2.27, 2.83], [9.24, 5.87, 7.37], [9.36, 3.33, 7.38], [5.28, 11.23, 7.88], [7.05, 4.55, 8.45], [6.3, 9.87, 5.85], [3.57, 1.26, 9.58], [9.77, 4.74, 1.82], [7.36, 4.77, 2.87], [4.84, 5.67, 7.18], [3.28, 1.45, 7.01], [5.14, 0.97, 5.2], [8.6, 5.95, 11.08], [1.16, 9.49, 1.49], [5.1, 0.95, 0.65], [4.16, 7.25, 2.73], [2.88, 10.43, 8.41], [3.87, 3.15, 4.88], [9.7, 3.28, 4.81], [0.33, 2.07, 6.66], [9.77, 10.79, 7.81], [11.18, 8.89, 3.39], [7.22, 4.55, 6.1], [0.54, 1.58, 2.63], [1.43, 8.86, 10.21], [6.22, 6.46, 0.95], [4.33, 7.38, 5.28], [6.54, 7.7, 3.95], [7.57, 1.67, 0.96], [8.88, 7.76, 9.0], [9.18, 3.4, 10.96], [7.64, 8.44, 11.28], [5.1, 8.33, 7.74], [4.54, 4.69, 2.9], [3.37, 10.24, 0.09], [1.01, 3.69, 0.98], [5.28, 3.05, 7.05], [2.95, 7.75, 0.77], [7.23, 9.77, 9.0], [9.0, 1.1, 9.96], [0.24, 0.21, 9.55], [7.64, 7.83, 6.59], [11.17, 4.66, 5.78], [4.78, 9.61, 3.61], [10.15, 8.31, 6.75], [10.1, 0.0, 2.98], [8.55, 7.04, 2.1]], "Si": [[8.94, 7.45, 7.42], [10.65, 9.83, 6.84], [4.42, 2.12, 6.03], [2.23, 9.14, 0.28], [10.58, 3.14, 6.28], [5.96, 4.5, 7.21], [4.33, 7.21, 6.92], [4.24, 3.16, 3.26], [9.95, 11.22, 9.41], [4.99, 8.02, 3.9], [6.01, 2.15, 1.19], [3.85, 0.46, 8.24], [8.32, 4.56, 7.39], [10.17, 10.03, 3.96], [9.69, 4.84, 0.2], [1.61, 2.33, 1.62], [8.76, 5.57, 2.79], [8.28, 8.98, 9.88], [7.71, 6.97, 0.69], [8.93, 1.88, 0.09]]}}, "density": {"method": "The volume that VASP's r²SCAN+rVV10 gave after the learned potential's quench.", "known_error": "It was 4% from the measured density (root mean square) in 45 oxide glasses and dense films.", "g_per_cm3": 2.2}, "thermal_conductivity": {"method": "Calculated by the harmonic theory of Allen and Feldman, in r²SCAN+rVV10 without spin, by our plane-wave PAW DFT code. That relaxed the cell's atoms again at its volume, to 0.003 eV/Å, and found its force constants by perturbation theory, at 500 eV and Γ. They were interpolated to 4×4×4 wavevectors, with the long-ranged forces of the Born charges. A mode's diffusivity sums its couplings to the others by the heat flux, and we gave that sum's delta function a Gaussian's standard deviation of 1.5 meV, which is four spacings of the lower half of the modes. The modes have Bose–Einstein statistics, and the structure is frozen at every temperature. Anharmonicity, the long free paths of sound waves, any electrons' heat and a film's interfaces are left out.", "known_error": "It usually reads low, and it failed its check on films. For about 55 bulk oxide glasses at room temperature, it gave a median 0.8 of the measured value, and 0.65 to 1.1 for eight in ten. About a quarter of those were measured as diffusivities, which we multiplied by our own heat capacities. For 19 oxide and nitride films the median was 0.8 too, but that range was 0.5 to 1.6, and it predicted the changes between one laboratory's films no better than assuming none. In–Zn and In–Ga–Zn oxides read 0.45 to 0.75, and no oxide of Hf or Zr could be checked. Other temperatures are nearly unchecked, and the cold values can be much lower still, as Si₃N₄'s was at 100 K.", "cautions": ["Some of these results are doubtful; see the notes after them."], "at_300_k_w_per_m_k": 0.68, "along_x_y_and_z_at_300_k_w_per_m_k": [0.727, 0.659, 0.655], "by_temperature_w_per_m_k": {"100 K": 0.36, "150 K": 0.481, "200 K": 0.568, "250 K": 0.632, "300 K": 0.68, "400 K": 0.748, "500 K": 0.791, "600 K": 0.819}, "notes_on_the_results": {"cautions": ["In this cell, some interpolated modes away from Γ are imaginary, and are left out."]}}, "dielectric_response": {"method": "Perturbation theory in r²SCAN+rVV10 by our DFT code, on a shifted 2×2×2 mesh, with the ions' part from the harmonic modes at Γ. One soft mode can dominate that part in a cell.", "known_error": "These weren't themselves checked against measurements. In 356 oxide cells both constants were a median 2% above those of a method in VASP, whose static constant erred by about 25% against measured oxides. That one was 1.6 to 1.8 times too high for five of nine films with much La or Zr, and only 0.4 to 0.6 of the four highest measured constants, those of Nb₂O₅, SrTa₂O₆, LaLuO₃ and a bismuth borate.", "electronic_dielectric_constant": 2.16, "static_dielectric_constant": 5.18, "mean_born_charges_e": {"Al": 2.54, "B": 2.02, "Na": 1.12, "O": -1.56, "Si": 3.03}}, "run_times": ["r²SCAN+rVV10 relaxation, perturbation theory with a field and Allen–Feldman sums in our DFT code (99 atoms): 474 s on 16 vCPUs (AMD EPYC)."]}